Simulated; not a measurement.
{"step": "CH3OH* → CH2OH* + H*", "covered_by": "O*, 6 in the cell, or 5.9 a nm²", "face": "Ru(0001)", "about": "Part of a network of reactions for the thermal atomic layer deposition of Ru on itself. The slab was cut from the crystal at rev-vdW-DF2's lattice (a = 2.711, c = 4.276 Å), and is 6.4 Å thick, with its lowest 50% of atoms held. In rev-vdW-DF2's tests of this slab with Cl, CO and an adatom, a finer k-mesh than the energies' moved an energy of adsorption by up to 0.01 eV (0.5%), a wider cell (where the site was the same) by 0.01 eV (0.6%), and more held layers by 0.07 eV (3.3%), where the percentages are of those energies' mean size.", "method": "Plane-wave PAW DFT in our DFT code. rev-vdW-DF2 made the structures and vibrations, from starts that learned potentials proposed, and r²SCAN+rVV10, optB88-vdW and RPBE are single points on those structures. optB88-vdW is close kin to rev-vdW-DF2, so their agreement shows little. RPBE has no dispersion, so it binds large fragments too weakly, to the slab and to each other. A star marks what is adsorbed. Energies are electronic, with no zero-point energy unless they say so. PET-MAD ran with D3 dispersion. The slab is Ru64, with its lowest 32 atoms held, in a cell of 1.02 nm² by 22.5 Å, with a dipole correction. Its k-mesh is 2×2 shifted for structures and 3×3 shifted for energies, which are extrapolated from a Gaussian smearing of 0.2 eV. Each energy had a search for lower electronic states. rev-vdW-DF2's also tested for a magnet, and the other methods have spin only where it found one. In a bond or a structure the slab's atoms are marked (s) and the layer's (l), and z is from the slab's highest atom under the layer alone. Atoms count as bonded within 1.22 times the sum of their covalent radii plus 0.1 Å, and hollows of different stacking aren't told apart. Wavenumbers are with the slab held still, so by the reduced mass the stretch of a bond to one of its atoms is too low, by up to about half where that atom is much the lighter. The layer is held still too, so the stretch of a heavy atom's bond to one of its light atoms can be several times too low. The layer's copies are spectators, and whatever the equation names is added to them. Every structure has that same count, which stay whole on the slab but are arranged anew, and its energy is taken against the layer alone, as its own search arranged it, which needn't be the lowest way. What is added can squeeze the spectators into the rest of a small cell, which can cost more than on a wide face at this coverage. Only a metal atom that is added, bare or in a complex, may bond to spectators, and not if one of its ligands is their like. Any other bond to one counts as another species, and so as another step. Whether such a layer would form, or last at a process's temperature, isn't tested here. Each reactant and product is at its lowest found, in a cell of its own with the whole layer.", "the_layer_alone_in_rev-vdW-DF2": {"copies_by_their_bonds": {"O to 3 Ru": 6}}, "search": "The learned potential PET-MAD began 18 scans and 40 guesses with the bonds half made, tried tops in 112 further arrangements of the spectators, and refined the lowest. DFT tried 3 of its lowest paths, and a lower one may exist. Moves between sites, of the spectators too, are taken to be faster than the step.", "known_errors": ["Against 15 barriers of small molecules on Ru, Rh, Ir and NiAl, derived from measurements (three are those of functionals that match molecular beams, one of them RPBE), the mean absolute error was 0.41 eV (46% of the mean size) in rev-vdW-DF2, 0.50 (55%) in r²SCAN+rVV10, 0.35 (39%) in optB88-vdW and 0.16 (18%) in RPBE. On average rev-vdW-DF2 put the 7 from the gas 0.56 eV (77%) too low, the 5 splittings on the surface 0.29 eV (31%) too low and the 3 recombinations 0.28 eV (22%) too high. In rev-vdW-DF2, 29 differences between them of over 0.2 eV (0.87 on average) were 58% off, and 86% had the right sign. So rev-vdW-DF2 missed our pass mark (0.2 eV and 25%, with differences under 50% off and 85% right in sign). RPBE met it. Trends between faces are barely tested. No measured case had a halogen, a precursor or a large ligand, or was on Mo or a silicide.", "That check is of clean faces. Among spectators only two values were checked, water's binding among O on Ru and CO's barrier to burning among O on Rh (with 0.44 of a layer, against the measured 0.5), and the mean absolute error was 0.18 eV (20% of the mean size) in rev-vdW-DF2, 0.33 (37%) in r²SCAN+rVV10, 0.18 (21%) in optB88-vdW and 0.27 (30%) in RPBE. These are too few for a pass.", "A lower arrangement may exist. A fragment that is no step's reactant has seldom had such a start.", "Of 161 random states and tops on covered faces, a search twice as long from another seed found one lower by over 0.1 eV for 29 (18%), by 1.12 eV at most, and only a higher one for 25. It found one for 1 of the 2 that had none.", "In 14 random cases with no spin in the narrower cells, VASP's r²SCAN+rVV10 gave the saddles' heights over their two ends within 0.008 eV of this program's on average (1.0% of their mean size), and 0.04 eV at worst."], "outcome": "The top is a saddle that was converged on DFT's forces, with a negative curvature along its mode. DFT relaxations from its two sides gave the structures before and after it. Those could stop at 0.05 eV/Å, so either may be a shelf and no true minimum.", "top_above_the_reactants_eV": {"covered": {"rev-vdW-DF2": 1.02, "r²SCAN+rVV10": 1.09, "optB88-vdW": 1.17, "RPBE": 1.22, "range": "0.20 eV, 18% of their mean size (0.15 eV without RPBE)"}, "clean": {"rev-vdW-DF2": 0.66, "r²SCAN+rVV10": 0.64, "optB88-vdW": 0.77, "RPBE": 0.88}}, "top_above_the_free_molecule_eV": {"covered": {"rev-vdW-DF2": -0.01, "r²SCAN+rVV10": -0.12, "optB88-vdW": 0.08, "RPBE": 0.91, "range": "1.03 eV, 368% of their mean size (0.20 eV without RPBE)", "signs": "differ"}, "clean": {"rev-vdW-DF2": -0.1, "r²SCAN+rVV10": -0.27, "optB88-vdW": -0.01, "RPBE": 0.76}}, "top_above_the_products_eV": {"covered": {"rev-vdW-DF2": 0.54, "r²SCAN+rVV10": 0.56, "optB88-vdW": 0.54, "RPBE": 0.5, "range": "0.06 eV, 11% of their mean size (0.02 eV without RPBE)"}, "clean": {"rev-vdW-DF2": 0.91, "r²SCAN+rVV10": 0.99, "optB88-vdW": 0.87, "RPBE": 0.81}}, "reaction_energy_eV": {"covered": {"rev-vdW-DF2": 0.49, "r²SCAN+rVV10": 0.54, "optB88-vdW": 0.63, "RPBE": 0.72, "range": "0.23 eV, 39% of their mean size (0.14 eV without RPBE)", "signs": "agree"}, "clean": {"rev-vdW-DF2": -0.25, "r²SCAN+rVV10": -0.35, "optB88-vdW": -0.1, "RPBE": 0.07}}, "rise_of_the_top_from_the_clean_face_eV": {"rev-vdW-DF2": 0.1, "r²SCAN+rVV10": 0.16, "optB88-vdW": 0.1, "RPBE": 0.15, "range": "0.06 eV, 47% of their mean size (0.06 eV without RPBE)", "signs": "agree"}, "rates": {"about": "By transition-state theory, at kT/h over the highest in free energy of the top and the two sides, with no tunnelling, diffusion or count of equivalent paths. Where two fragments meet, a constant is per site, and is to be multiplied by both coverages. The adsorbate's atoms vibrate harmonically on a rigid slab, with imaginary modes and those under 50 cm⁻¹ raised to that, which understates the entropy of what is loosely bound. They leave out the layer's own vibrations and the entropy of its arrangements.", "°C": [200, 300, 400], "forward": {"rev-vdW-DF2_zero_point_change_to_the_top_eV": -0.17, "rev-vdW-DF2_prefactor_over_the_top_at_300_°C_per_s": "1.0e+12", "log10_rate_constant_per_s": {"rev-vdW-DF2": [2.8, 4.5, 5.6], "r²SCAN+rVV10": [2.1, 3.9, 5.1], "optB88-vdW": [1.3, 3.2, 4.5], "RPBE": [0.8, 2.8, 4.2], "range": [2.0, 1.7, 1.4], "range_without_RPBE": [1.5, 1.3, 1.1]}}, "backward": {"rev-vdW-DF2_zero_point_change_to_the_top_eV": -0.01, "rev-vdW-DF2_prefactor_over_the_top_at_300_°C_per_s": "1.0e+13", "log10_rate_constant_per_s": {"rev-vdW-DF2": [7.3, 8.4, 9.1], "r²SCAN+rVV10": [7.1, 8.2, 8.9], "optB88-vdW": [7.3, 8.3, 9.0], "RPBE": [7.7, 8.7, 9.4], "range": [0.6, 0.5, 0.5], "range_without_RPBE": [0.2, 0.2, 0.2]}}, "from_the_gas": {"about": "Of an ideal gas that is trapped at every collision, and then either leaves or takes this step, on 15 sites a nm². It assumes a free way to where the path begins, which may be a ready hole in the layer, so the real chance may be orders of magnitude lower.", "collisions_per_site_and_s_at_10_Pa": [14000.0, 13000.0, 12000.0], "log10_chance_per_collision_if_the_way_in_is_free": {"rev-vdW-DF2": [-3.6, -3.7, -3.7], "r²SCAN+rVV10": [-2.4, -2.7, -2.8], "optB88-vdW": [-4.5, -4.4, -4.3], "RPBE": [-13.3, -11.7, -10.5], "range": [10.9, 9.0, 7.7], "range_without_RPBE": [2.1, 1.7, 1.5]}}}, "in_rev-vdW-DF2": {"apart": {"CH3OH*": "O to 1 Ru", "CH2OH*": "C to 1 Ru; O to 1 Ru", "H*": "H to 3 Ru"}, "along_the_path": {"before": {"eV_against_the_top_on_the_structures_mesh": -0.76, "parting_C1–H4_Å": 1.1, "bonded": "O to 1 Ru"}, "top": {"eV_against_the_top_on_the_structures_mesh": 0.0, "parting_C1–H4_Å": 1.52, "bonded": "C to 1 Ru; H to 1 Ru; O to 1 Ru"}, "after": {"eV_against_the_top_on_the_structures_mesh": -0.47, "parting_C1–H4_Å": 2.32, "bonded": "C to 1 Ru; H to 3 Ru; O to 1 Ru"}}, "at_the_top": {"bonds_to_the_slab_Å": {"C1–Ru(s)": [2.29], "H4–Ru(s)": [1.71], "O5–Ru(s)": [2.27]}, "own_bonds_Å": {"C1–H2": 1.1, "C1–H3": 1.1, "C1–O5": 1.45, "O5–H6": 0.98}, "bader_charge_e": -0.06, "bader_charges_e": {"C1": 0.26, "H2": 0.06, "H3": 0.1, "H4": -0.03, "O5": -1.03, "H6": 0.57}, "work_function_eV": {"the_layer_alone": 5.8, "with_it": 5.13}, "wavenumbers_cm-1": "936i 126 154 205 275 439 505 597 763 897 1064 1163 1290 1397 1709 2962 3038 3560", "to_the_nearest_spectators_Å": ["H3–O(l) 2.46", "H4–O(l) 2.92", "H4–O(l) 2.95"], "structure_Å": "C1 0.00 0.00 2.13; H2 -0.37 -0.65 2.94; H3 -0.32 1.03 2.32; H4 -0.46 -1.12 1.21; O5 1.45 -0.02 2.09; H6 1.77 -0.88 2.41; Ru(s) -0.65 0.00 -0.07; Ru(s) 1.97 -0.01 -0.12; O(l) -0.69 3.20 1.20; O(l) -3.35 -1.53 1.19; O(l) 0.58 -3.88 1.23"}}, "doubts": ["The barrier to getting through the layer from the gas has no estimate here, and may be what limits this step."], "run_times": ["a search for a fragment's layers with the learned potential PET-MAD (82 atoms): 707 s on 16 vCPUs (AMD EPYC).", "anneals by molecular dynamics, and relaxations with a learned potential, and not DFT (70 atoms): 83 s on one shared H100.", "relaxations with a learned potential, and not DFT (70 atoms): 1 s on one shared H100.", "rev-vdW-DF2 relaxation of a slab in our DFT code, 4 runs (70 atoms): 28 to 40 s each on 16 vCPUs (AMD EPYC).", "rev-vdW-DF2 single point on a slab in our DFT code, with a search for lower electronic states, 3 runs (70 to 76 atoms): 16 to 243 s each on 16 vCPUs (AMD EPYC).", "a search for a fragment's poses with the learned potential PET-MAD (70 atoms): 134 s on 16 vCPUs (AMD EPYC).", "a search for a step's saddles with the learned potential PET-MAD, 2 runs (70 to 76 atoms): 579 to 1,625 s each on 16 vCPUs (AMD EPYC, Intel Xeon).", "a search for a fragment's poses among spectators with the learned potential PET-MAD (76 atoms): 280 s on 16 vCPUs (AMD EPYC).", "rev-vdW-DF2 search for a saddle and its ends in our DFT code, with the learned potential PET-MAD choosing the steps (76 atoms): 539 s on 16 vCPUs (AMD EPYC).", "r²SCAN+rVV10 single point on a slab in our DFT code, with a search for lower electronic states, 2 runs (70 to 76 atoms): 106 to 281 s each on 16 vCPUs (AMD EPYC, Intel Xeon).", "optB88-vdW single point on a slab in our DFT code, with a search for lower electronic states, 2 runs (70 to 76 atoms): 38 to 44 s each on 16 vCPUs (AMD EPYC).", "RPBE single point on a slab in our DFT code, with a search for lower electronic states, 2 runs (70 to 76 atoms): 28 to 54 s each on 16 vCPUs (AMD EPYC, Intel Xeon).", "rev-vdW-DF2 force constants of an adsorbate by finite differences in our DFT code (76 atoms): 430 s on 16 vCPUs (AMD EPYC)."]}